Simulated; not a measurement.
{"fragment": "CH3CH2CH2CH3", "formula": "C4H10", "face": "Ir(111)", "about": "Part of a network of reactions for the thermal atomic layer deposition of Ir on itself. The slab was cut from the crystal at rev-vdW-DF2's lattice (a = 3.859 Å), and is 11.1 Å thick, with its lowest 67% of atoms held. In rev-vdW-DF2's tests of this slab with Cl, CO and an adatom, a finer k-mesh than the energies' moved an energy of adsorption by up to 0.02 eV (1.0%), a wider cell (where the site was the same) by 0.05 eV (2.3%), and more held layers by 0.06 eV (2.9%), where the percentages are of those energies' mean size.", "method": "Plane-wave PAW DFT. rev-vdW-DF2 made the structures and vibrations, from starts that learned potentials proposed, and r²SCAN+rVV10, optB88-vdW and RPBE are single points on those structures. optB88-vdW is close kin to rev-vdW-DF2, so their agreement shows little, and RPBE has no dispersion, so it binds large fragments too weakly. A star marks what is adsorbed. Each fragment is alone in its cell on a clean face, where a film that grows is crowded and rough. Energies are electronic, with no zero-point energy unless they say so. The slab is Ir96, with its lowest 64 atoms held, in a cell of 1.03 nm² by 30 Å, with a dipole correction. Its k-mesh is 2×2 shifted for structures and 3×3 shifted for energies, which are extrapolated from a Gaussian smearing of 0.2 eV. Each energy had a search for lower electronic states. rev-vdW-DF2's also tested for a magnet, and the other methods have spin only where it found one. Free molecules and solids were relaxed in rev-vdW-DF2 too, in cells and meshes of their own, and each method has one cutoff for them and the slab. Atoms count as bonded within 1.22 times the sum of their covalent radii plus 0.1 Å, and hollows of different stacking aren't told apart. Wavenumbers are with the slab held still, so by the reduced mass the stretch of a bond to one of its atoms is too low, by up to about half where that atom is much the lighter.", "search": "The learned potential PET-MAD relaxed 56 starts, which were made by docking it at random sites. It then tried 32 changes to the lowest. Another learned potential relaxed 96 more starts. DFT relaxed 5 of the proposed structures.", "known_errors": ["Against 9 binding energies of H, O and small molecules on Ru, Rh and Ir, derived from measurements, the mean absolute error was 0.33 eV (29% of the mean size) in rev-vdW-DF2, 0.49 (43%) in r²SCAN+rVV10, 0.33 (29%) in optB88-vdW and 0.29 (25%) in RPBE. In rev-vdW-DF2, all of them were too strong. RPBE's error is mostly that of NH₃ and two alkanes, which it binds too weakly or not at all. In rev-vdW-DF2, 7 differences between them of over 0.2 eV (0.61 on average) were 25% off, and 100% had the right sign. So rev-vdW-DF2 missed our pass mark (0.2 eV and 25%, with differences under 50% off and 85% right in sign). Trends between faces are barely tested. No measured case had a halogen, a precursor or a large ligand, or was on Mo or a compound.", "A random 75 early fragments were searched again, about three times as hard and from another seed. In rev-vdW-DF2 that found a state over 0.1 eV lower (3% of a mean formation energy) in 6 of them, by at most 0.8 eV. The larger ones among them had had about 50 to 65 starts on PET-MAD, where later ones have 112."], "adsorption_energy_eV": {"reaction": "CH3CH2CH2CH3(g) → CH3CH2CH2CH3*", "rev-vdW-DF2": -0.53, "r²SCAN+rVV10": -0.7, "optB88-vdW": -0.62, "RPBE": 0.4, "range": "1.10 eV, 196% of their mean size (0.17 eV without RPBE)", "signs": "differ, but only by RPBE's"}, "formation_energy_eV": {"reaction": "4 CH4(g) → CH3CH2CH2CH3* + 3 H2(g)", "rev-vdW-DF2": 1.42, "r²SCAN+rVV10": 1.51, "optB88-vdW": 1.34, "RPBE": 2.78, "range": "1.44 eV, 82% of their mean size (0.17 eV without RPBE)", "signs": "agree"}, "desorption": {"about": "Whole, by detailed balance with an ideal gas, assuming that every collision sticks with no barrier, on 15 sites a nm². It may react sooner. The adsorbate's atoms vibrate harmonically on a rigid slab, with imaginary modes and those under 50 cm⁻¹ raised to that, which understates the entropy of what is loosely bound.", "°C": [200, 300, 400], "rev-vdW-DF2_zero_point_change_on_adsorbing_eV": -0.05, "free_energy_of_adsorption_at_10_Pa_eV": {"rev-vdW-DF2": [0.59, 0.82, 1.05], "r²SCAN+rVV10": [0.42, 0.65, 0.88], "optB88-vdW": [0.5, 0.74, 0.97]}, "log10_rate_constant_per_s": {"rev-vdW-DF2": [10.3, 11.2, 11.8], "r²SCAN+rVV10": [8.5, 9.7, 10.6], "optB88-vdW": [9.4, 10.5, 11.2], "range": [1.8, 1.5, 1.2]}, "unbound_at_this_structure_or_too_weakly_bound_for_a_rate_in": ["RPBE"]}, "in_rev-vdW-DF2": {"bonded": "no bond to the slab", "bonds_to_the_slab_Å": "none, and the nearest contact is 2.35 Å", "own_bonds_Å": {"C1–C5": 1.52, "C5–C8": 1.52, "C8–C11": 1.52}, "bader_charge_e": 0.03, "bader_charges_e": {"C1": 0.02, "C5": 0.05, "C8": 0.04, "C11": 0.02}, "work_function_eV": {"clean": 5.75, "with_it": 5.15}, "largest_move_of_a_slab_atom_Å": 0.01, "wavenumbers_cm-1": "26 54 64 84 97 139 158 237 264 272 423 670 758 825 913 947 1005 1051 1122 1131 1208 1235 1267 1329 1347 1350 1372 1390 1407 1413 1427 1431 2622 2708 2800 2841 2925 2932 2959 2962 3002 3007", "poses_and_their_eV_above_it_on_the_structures_mesh": [["no bond to the slab", 0.0], ["no bond to the slab", 0.06]], "structure_Å": "C1 0.00 0.00 3.40; H2 0.02 -0.66 4.28; H3 0.05 -0.66 2.51; H4 0.91 0.62 3.40; C5 -1.26 0.85 3.37; H6 -1.24 1.52 2.48; H7 -1.29 1.53 4.24; C8 -2.55 0.03 3.32; H9 -2.53 -0.75 4.10; H10 -2.56 -0.55 2.35; C11 -3.81 0.86 3.42; H12 -4.72 0.25 3.33; H13 -3.85 1.62 2.61; H14 -3.85 1.41 4.37"}, "run_times": ["a search for a fragment's poses with the learned potential PET-MAD (110 atoms): 393 s on 16 vCPUs (AMD EPYC).", "relaxations with a learned potential, and not DFT (110 atoms): 16 s on one shared H100.", "rev-vdW-DF2 relaxation of a slab, 6 runs (96 to 110 atoms): 58 to 366 s each on 16 vCPUs (AMD EPYC).", "rev-vdW-DF2 single point on a slab, with a search for lower electronic states, 3 runs (96 to 110 atoms): 37 to 583 s each on 16 vCPUs (AMD EPYC).", "r²SCAN+rVV10 single point on a slab, with a search for lower electronic states, 2 runs (96 to 110 atoms): 233 to 276 s each on 16 vCPUs (AMD EPYC).", "optB88-vdW single point on a slab, with a search for lower electronic states, 2 runs (96 to 110 atoms): 70 to 76 s each on 16 vCPUs (AMD EPYC).", "RPBE single point on a slab, with a search for lower electronic states, 2 runs (96 to 110 atoms): 52 to 63 s each on 16 vCPUs (AMD EPYC).", "rev-vdW-DF2 force constants of an adsorbate by finite differences in the DFT code, 3 runs (110 atoms): 571 to 934 s each on 16 vCPUs (AMD EPYC)."]}